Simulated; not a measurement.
{"formula": "Cs2MoI2Cl4", "space_group": "I4/mmm", "property": "orbital make-up of the electronic states", "method": {"name": "r²SCAN+U+rVV10 (U = 2.7 eV on Mo), with Löwdin's projections of the states", "program": "our DFT code", "known_error": "In our tests on eleven compounds of Cr to Ni, VASP's U, which acts on other orbitals than our DFT code's, gave the d states 1 to 9 points more of the valence edge, in one made the lowest empty state another band's, and moved the d states' centre up by up to 0.4 eV and the anion's p down by up to 0.6 in the five where those were compared, while another choice of orbitals often changes a share by 10 to 60% of itself."}, "notes": ["Our DFT code projects the states on free atoms' orbitals, made orthogonal by Löwdin's method, and our own script averages over energy, so counts and shares are approximate.", "A shell's centre is the mean energy of the middle 80% of its filled states, over all its element's atoms, and its marks are the means around their 10% and 90% points. Its count includes its share of the bonds, so a formally empty shell has one too.", "Energies are from the valence-band top, and states are counted down to −17 eV. A shell may have gaps between its marks, so its centre is a mean and needn't be a level. Weight in a distant band can pull a mark far out, and the centre too.", "The U lowers the filled states of the shell that it acts on and raises the empty ones, so these figures depend on its size.", "The shares of the highest filled and the lowest empty state are means over any states that are degenerate with them. Those within 0.3 eV can differ, since a flatter band nearby can outweigh that state.", "The rest of the states lies in shells that aren't named, such as most elements' outer s, or in no orbital, as between the atoms. Most metals' empty p shells aren't projected on, so their neighbours' counts and shares take in part of that weight.", "The empty d shell of Cs isn't projected on, so the other atoms' shares take in part of that weight.", "These states are calculated without spin–orbit coupling, which would split Cs 5p and I 5p.", "The remaining notes are on the crystal's structure and ground state.", "r²SCAN+U+rVV10 can choose the wrong magnetic order, or give one to a crystal that really has none."], "caution": "The crystal's structure or ground state is in some doubt; see the notes after the results.", "structure": {"cell": {"a": 7.745, "c": 10.242}, "sites": [["Cs", "4d", 0, 0.5, 0.25], ["Mo", "2a", 0, 0, 0], ["I", "4e", 0, 0, 0.2742], ["Cl", "8h", 0.218, 0.218, 0]], "relaxed_in": "r²SCAN+U+rVV10 (U = 2.7 eV on Mo)", "starting_structure": "a calculated one from the Alexandria database"}, "values": {"filled_shells": {"Cs 5p": {"electrons_per_atom": 6.0, "centre_eV": -6.98, "lower_mark_eV": -7.1, "upper_mark_eV": -6.9}, "Mo 4d": {"electrons_per_atom": 4.5, "centre_eV": -3.4, "lower_mark_eV": null, "upper_mark_eV": -0.8}, "I 5p": {"electrons_per_atom": 5.4, "centre_eV": -0.85, "lower_mark_eV": -2.8, "upper_mark_eV": -0.2}, "Cl 3p": {"electrons_per_atom": 5.5, "centre_eV": -2.64, "lower_mark_eV": -4.2, "upper_mark_eV": -1.2}}, "shares_within_0.3_eV_of_the_valence_band_top_percent": {"I 5p": 79, "Cl 3p": 12, "Mo 4d": 7, "the rest": 2}, "shares_within_0.3_eV_of_the_conduction_band_bottom_percent": {"Mo 4d": 71, "Cl 3p": 25, "the rest": 4}, "shares_of_the_highest_filled_state_percent": {"I 5p": 84, "Cl 3p": 14, "Mo 4d": 1, "the rest": 1}, "shares_of_the_lowest_empty_state_percent": {"Mo 4d": 72, "Cl 3p": 23, "the rest": 5}}, "ground_state": {"method": "r²SCAN+U+rVV10", "program": "our DFT code", "energy_above_hull_meV_per_atom": 78, "magnetic_order": "antiferromagnetic"}, "notes_on_the_results": {"notes": ["Part of Mo 4d lies far down, among the s bands, which pull its lower mark down to −7.2 eV, so that isn't given as a value.", "The highest energy at which Cs 5p holds most of the states is −6.84 eV, and the next band begins 2.25 eV above that.", "The remaining notes are on the crystal's structure and ground state.", "The electrons with a U may settle in several states, and this is the lowest that a search found in this cell.", "The gap in r²SCAN+U+rVV10 may be too narrow, but a U on Mo or W can also open a gap in a crystal that is really a metal."]}, "run_times": {"this_property": ["Our DFT code, r²SCAN+U+rVV10 single point with density of states (18 atoms, 48 k-points, 294-point k-mesh for the density of states, spin-polarised): 58 s on 16 vCPUs (Intel Xeon)."]}}